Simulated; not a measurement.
{"formula": "Cs2PoF6", "space_group": "P-3m1", "property": "Bader charges", "method": {"name": "r²SCAN, with Bader's analysis of the density", "program": "our DFT code", "known_error": "In our tests on over 100 crystals, our DFT code's and VASP's mean charges of an element differed by 0.01 e in the median, and by about 0.3 e at most, in perchlorates, where our DFT code's match a calculation with all the electrons."}, "notes": ["A Bader charge is not an oxidation state: in a salt it's usually smaller, and in an alloy it also counts how the atoms share the space.", "Our own script averages the atoms' charges, and gives any maximum of the density on a bond between two like atoms of a non-metal or metalloid to those atoms.", "The values leave out spin–orbit coupling.", "The remaining notes are on the crystal's structure and ground state.", "Nearly all the compounds of Po from which the hull is built are copies of like elements' compounds, so a missing competing phase is likelier than usual.", "Without spin–orbit coupling, the gap in r²SCAN of a compound of Pb, Bi or Po can be far wider than the real one, as it is in PbTe and Bi₂Te₃.", "With spin–orbit coupling a gap in r²SCAN is usually too narrow, so it needn't be nearer the real one than the gap without."], "structure": {"cell": {"a": 6.562, "c": 4.989}, "sites": [["Cs", "2d", "1/3", "2/3", 0.2981], ["Po", "1a", 0, 0, 0], ["F", "6i", 0.1596, 0.8404, 0.7694]], "relaxed_in": "r²SCAN", "starting_structure": "a guess, made by putting other elements into another crystal's structure, with its cell estimated from like compounds, by learned potentials and a fit to DFT's volumes"}, "values": {"mean_charges_e": {"Cs": 0.93, "Po": 2.75, "F": -0.77}, "mean_basin_volumes_Å3": {"Cs": 34.5, "Po": 15.0, "F": 17.0}}, "ground_state": {"method": "r²SCAN", "program": "our DFT code", "energy_above_hull_meV_per_atom": 0, "magnetic_order": "none"}, "run_times": {"this_property": ["Our DFT code, r²SCAN single point with Bader charges (9 atoms, 243 k-points): 16 s on 4 vCPUs (Intel Xeon)."]}}